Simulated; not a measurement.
{"formula": "Ba3CeSn2O9", "space_group": "P-3m1", "property": "electric field gradients and quadrupole couplings", "method": {"name": "r²SCAN", "program": "dft", "known_error": "In our tests on 74 crystals, 83 quadrupole couplings of various elements lay typically 10% from the measured ones, and within 25% four times in five, though small ones can be far off."}, "notes": ["The gradients are for atoms at rest. Vzz is the tensor's principal value of largest size. A coupling is the size of eQVzz/h, for the isotope's tabulated quadrupole moment Q (Stone, IAEA, INDC(NDS)-0833, 2021). A site's number counts its element's sites in the structure's order.", "Spin–orbit coupling is left out, which can move the gradients at and beside Ce and Sn. In our tests it moved some heavy elements' by next to nothing, and Bi's in Bi₂Se₃ by over half.", "The remaining notes are on the crystal's structure and ground state.", "The gap in r²SCAN is typically 20 to 30% too narrow, by our tests."], "structure": {"cell": {"a": 5.977, "c": 7.363}, "sites": [["Ba", "1a", 0, 0, 0], ["Ba", "2d", "1/3", "2/3", 0.3253], ["Ce", "1b", 0, 0, 0.5], ["Sn", "2d", "1/3", "2/3", 0.8406], ["O", "3e", 0.5, 0, 0], ["O", "6i", 0.1724, 0.8276, 0.6777]], "relaxed_in": "r²SCAN", "starting_structure": "a calculated one from the Alexandria database"}, "values": {"sites": {"Ba1": {"Vzz_1e21_V_per_m2": 1.22, "asymmetry": 0.0, "isotope": "137Ba", "quadrupole_coupling_size_MHz": 6.96, "highest_NQR_line_MHz": 3.48}, "Ba2": {"Vzz_1e21_V_per_m2": 0.041, "asymmetry": 0.0, "isotope": "137Ba", "quadrupole_coupling_size_MHz": 0.232, "highest_NQR_line_MHz": 0.116}, "Ce": {"Vzz_1e21_V_per_m2": -4.83, "asymmetry": 0.0}, "Sn": {"Vzz_1e21_V_per_m2": 0.94, "asymmetry": 0.0}, "O1": {"Vzz_1e21_V_per_m2": 9.95, "asymmetry": 0.03, "Vzz_axis": "towards a neighbouring Sn", "isotope": "17O", "quadrupole_coupling_size_MHz": 6.16, "highest_NQR_line_MHz": 1.85}, "O2": {"Vzz_1e21_V_per_m2": 4.3, "asymmetry": 0.04, "Vzz_axis": "along its bonds to Ce and Sn", "isotope": "17O", "quadrupole_coupling_size_MHz": 2.66, "highest_NQR_line_MHz": 0.799}}}, "ground_state": {"method": "r²SCAN", "program": "dft", "energy_above_hull_meV_per_atom": 1, "magnetic_order": "none"}, "notes_on_the_results": {"notes": ["By Löwdin's projections, O1's p orbital along the axis of Vzz holds 1.52 electrons, and the two across it 1.78 each on average; O2's p orbital along the axis of Vzz holds 1.55 electrons, and the two across it 1.71 each on average. These counts move charge from anions to cations, so they compare only between sites with like neighbours, and to about 0.03 electron. In our tests such counts followed large changes of a gradient, but not always those of about 10%."]}, "run_times": {"this_property": ["r²SCAN single point with electric field gradients (15 atoms, 240 k-points): 27 s on 4 vCPUs (Intel Xeon).", "r²SCAN single point (15 atoms, 240 k-points): 26 s on 4 vCPUs (Intel Xeon).", "Together these used 3.5 vCPU-minutes."]}}